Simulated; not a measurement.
{"formula": "C7H7CuINO", "space_group": "P2_12_12_1", "property": "relaxed structure and formation energy", "method": {"name": "r²SCAN+rVV10", "program": "dft", "known_error": "On molecular and organic crystals with hydrogen in our tests, none with a Hubbard U, it put 14 formation energies 0.1 eV per atom below their measured enthalpies, and made volumes 5% too small, on average. Its competing phases and elements may have used any of our builds. Put on one zero, their energies agreed within 0.13 meV per atom in nine of ten, but about one magnetic run in fifty ended in another state."}, "notes": ["The values with spin–orbit coupling rest on a further run, with no atom moved. All the others leave it out.", "The hull is built from a list of measured and predicted phases of these elements, in the same method. Most of those were relaxed by a learned potential and then loosely by DFT, which in a few left the potential's cell as it was.", "In our tests the cohesive energies of 22 transition metals missed by 0.4 eV per atom on average, and a compound carries its elements' errors in proportion.", "The formation energy leaves out zero-point energy, which matters with so much hydrogen.", "An organic compound can lie far above the hull and still keep, since its bonds change only over high barriers.", "The groups are judged by their atoms' distances, and leave out bonds to metals.", "A label such as H1 counts that element's sites, in the structure's order.", "The formation energy is relative to N₂ molecules, H₂ molecules, fcc Cu, graphite, O₂ molecules and solid I₂.", "Our list of phases has no other structure of this formula, so none was compared.", "r²SCAN binds monovalent Cu in halides too weakly against divalent Cu and the metal, by 0.3 to 0.5 eV for each Cu atom in our tests against measurement. So it makes the real CuCl, CuBr and CuI unstable, and halides with less Cu too stable.", "r²SCAN+rVV10 puts Cu's and Ag's filled d levels too high, so such a compound's gap is typically 0.6 to 1.1 eV too narrow, and can close."], "caution": "Some of these results are doubtful; see the notes after them.", "values": {"formation_energy_eV_per_atom": -0.145, "energy_above_hull_meV_per_atom": 218, "cohesive_energy_eV_per_atom": 4.79, "band_gap_eV": 0.66, "gap_is_direct": true, "least_direct_gap_eV": 0.66, "density_g_per_cm3": 2.49, "volume_Å3_per_atom": 11.55, "magnetic_order": "none", "formation_energy_with_spin_orbit_eV_per_atom": -0.143, "band_gap_with_spin_orbit_eV": 0.63, "least_direct_gap_with_spin_orbit_eV": 0.63, "covalent_groups_of_non_metals_per_formula_unit": {"C7H7NO": 1}, "dimensions_of_bonding": 1, "is_polar": false, "nearest_neighbours_Å": {"H–C": 1.08, "C–O": 1.22, "N–C": 1.34, "C–C": 1.38, "N–Cu": 2.0, "Cu–I": 2.62}, "neighbours": {"N": "2 C at 1.34 and 1.35 Å (118° apart) and 1 Cu at 2.00 Å", "H1, H2, H3, H4, H5, H6 and H7": "1 C at 1.08 to 1.10 Å", "Cu": "1 N at 2.00 Å, 3 I (2 at 2.62 and 1 at 2.67 Å) and 2 Cu at 2.70 Å [CuNI₃ tetrahedron, angles 97 to 119°]", "C1 and C6": "1 H at 1.08 Å, 1 N at 1.34 to 1.35 Å and 1 C at 1.38 Å (N–C–C 123°)", "C2 and C5": "1 H at 1.08 Å and 2 C at 1.38 to 1.39 Å (C–C–C 119°)", "C3": "3 H (2 at 1.09 and 1 at 1.10 Å) and 1 C at 1.50 Å", "C4": "3 C (2 at 1.39 and 1 at 1.49 Å)", "C7": "1 O at 1.22 Å and 2 C at 1.49 and 1.50 Å", "O": "1 C at 1.22 Å", "I": "3 Cu (2 at 2.62 and 1 at 2.67 Å)"}, "shortest_distances_of_other_pairs_Å": {"Cu–C": 2.93}, "lowest_mixture_of_other_formulas": [{"formula": "C", "share_of_atoms": 0.375}, {"formula": "NH4I", "space_group": "P4/nmm", "share_of_atoms": 0.333, "formation_energy_eV_per_atom": -0.499, "structure_is_from": "the Materials Project"}, {"formula": "H2O", "space_group": "R-3", "share_of_atoms": 0.167, "formation_energy_eV_per_atom": -1.067, "structure_is_from": "the Materials Project"}, {"formula": "CH4", "space_group": "I-43m", "share_of_atoms": 0.069, "formation_energy_eV_per_atom": -0.258, "structure_is_from": "the Materials Project"}, {"formula": "Cu", "share_of_atoms": 0.056}], "energy_above_that_mixture_meV_per_atom": 218}, "structure": {"cell": {"a": 3.95, "b": 8.152, "c": 25.823}, "sites": [["N", "4a", -0.0277, 0.069, 0.0928], ["H", "4a", 0.1634, 0.1697, 0.3841], ["H", "4a", 0.1704, 0.0173, 0.3017], ["H", "4a", 0.2707, 0.3862, 0.4484], ["H", "4a", 0.1488, -0.032, 0.7088], ["H", "4a", 0.1873, 0.4943, 0.1587], ["H", "4a", 0.2781, 0.7669, 0.6402], ["H", "4a", 0.2826, 0.5493, 0.7264], ["Cu", "4a", -0.0688, 0.2333, 0.0354], ["C", "4a", 0.1356, 0.4138, 0.4129], ["C", "4a", -0.074, 0.7929, 0.1236], ["C", "4a", 0.1049, 0.5312, 0.1975], ["C", "4a", 0.106, 0.832, 0.1684], ["C", "4a", 0.2912, 0.0058, 0.675], ["C", "4a", 0.1373, 0.1073, 0.1368], ["C", "4a", 0.2057, 0.7054, 0.2073], ["O", "4a", 0.1237, 0.2554, 0.7448], ["I", "4a", -0.0608, 0.055, 0.9511]], "relaxed_in": "r²SCAN+rVV10", "before_relaxation": {"source": "a measured one from the Crystallography Open Database", "space_group": "P2_12_12_1", "cell": {"a": 4.121, "b": 8.376, "c": 26.321}, "sites": [["N", "4a", 0.0894, 0.0514, 0.0918], ["H", "4a", 0.057, 0.1802, 0.3901], ["H", "4a", 0.0977, 0.009, 0.2973], ["H", "4a", 0.1083, 0.378, 0.4477], ["H", "4a", 0.129, 0.0081, 0.704], ["H", "4a", 0.147, 0.4952, 0.1573], ["H", "4a", 0.201, 0.8176, 0.6431], ["H", "4a", 0.2447, 0.5541, 0.7122], ["Cu", "4a", 0.0532, 0.226, 0.0377], ["C", "4a", 0.011, 0.401, 0.4167], ["C", "4a", 0.022, 0.7816, 0.1173], ["C", "4a", 0.126, 0.5191, 0.1929], ["C", "4a", 0.174, 0.8109, 0.1636], ["C", "4a", 0.226, 0.0345, 0.6732], ["C", "4a", 0.228, 0.0791, 0.1364], ["C", "4a", 0.237, 0.6837, 0.2025], ["O", "4a", 0.123, 0.2813, 0.7412], ["I", "4a", 0.0587, 0.079, 0.9485]]}}, "measured": ["Measured at 298 K: a = 4.121 Å, b = 8.376 Å and c = 26.321 Å (Chemistry of Materials, 2002; COD 4000212). The relaxed volume is 8.5% smaller. In the measured cell, the relaxed fractional coordinates put the farthest atom 0.67 Å from its measured place."], "notes_on_the_results": {"notes": ["DFT reaches this structure both by itself and after a learned potential has taken the relaxation's first steps. No distortion of lower symmetry was looked for, except any that an order of spins or orbitals brings, so the crystal may be unstable against one.", "With a gap as narrow as this crystal's, r²SCAN+rVV10 can put the wrong valley lowest, as it does in Ge.", "The crystal's relaxation moved far from the starting structure.", "Its volume ends 8% smaller than in the measured structure from which it began. The calculation leaves out thermal and zero-point expansion.", "Through its 1 N and 3 I, Cu shares edges with 2 Cu, and corners with 2 Cu (Cu–I–Cu 97°). That count leaves out C and O.", "The strongest bonds, judged by their lengths, form chains, and the shortest contact between those is H–H at 2.19 Å. Between atoms other than H it is C–O at 3.34 Å.", "No lower state came from starting with parallel or opposed spins.", "The band gap is direct, at Γ."]}, "run_times": {"relaxation_and_ground_state": ["The learned potential PET-MAD, first guess at the structure, which DFT may not use (72 atoms): 44 s on 4 vCPUs (AMD EPYC).", "r²SCAN+rVV10 single point, 7 runs (72 atoms): from 15 s (21 k-points, light settings) to 49 s (96 k-points) on 16 vCPUs (AMD EPYC), summing to 3.7 min.", "r²SCAN+rVV10 relaxation, 3 runs (72 atoms): from 40 s (56 k-points, 2 steps) to 75 s (24 k-points, 13 steps) on 16 vCPUs (AMD EPYC), summing to 2.7 min.", "r²SCAN+rVV10 single point with band energies, 2 runs (72 atoms, 28 k-points): 21 s (bands at 4 k-points) and 40 s (bands at 54 k-points) on 16 vCPUs (AMD EPYC).", "r²SCAN+rVV10+SOC single point with band energies (72 atoms, 21 k-points, bands at 13 k-points): 81 s on 16 vCPUs (AMD EPYC).", "Together these used 2.4 vCPU-hours."]}}